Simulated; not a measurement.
{"formula": "LiGaTe2", "space_group": "I-42d", "property": "band gap", "method": {"name": "HSE06, without phonons or spin–orbit coupling, but for the values that name the coupling", "program": "dft", "known_error": "In our tests on 150 semiconductors to which it gave 1 to 4 eV, HSE06 missed the measured gap by 0.3 eV on average, and was up to about 1 eV too narrow in ionic ones."}, "notes": ["The change that spin–orbit coupling makes to the gap is from HSE06 made self-consistent with it.", "In our tests on 16 gaps under 4 eV, HSE06 with the coupling was 0.2 eV narrower than measured on average, and it can be 1 eV narrower in an ionic crystal.", "Coordinates of k are in the reciprocal axes of the conventional cell."], "structure": {"cell": {"a": 6.335, "c": 11.754}, "sites": [["Li", "4a", 0, 0, 0], ["Ga", "4b", 0, 0, 0.5], ["Te", "8d", 0.2654, 0.25, 0.125]], "relaxed_in": "r²SCAN+rVV10", "starting_structure": "a calculated one from the Materials Project"}, "values": {"band_gap_eV": 2.5, "gap_type": "indirect", "valence_top_at": "Γ", "conduction_bottom_at": "zone-boundary point k = (0, 0, 1)", "least_direct_gap_eV": 2.64, "least_direct_gap_at": "Γ", "band_gap_with_spin_orbit_eV": 2.24, "least_direct_gap_with_spin_orbit_eV": 2.37}, "measured": ["The measured band gap is 2.41 eV, at an unstated temperature, taken here to be of the form with space group I-42d (quoted by Atuchin et al., RSC Advances, 2018).", "A measured gap includes the effects of vibrations and of spin–orbit coupling, which usually narrow it, and an optical one is lower again by the exciton's binding. Where the gap is indirect, a value that isn't said to be direct or indirect may be the lowest direct gap.", "Measured: band gap 2.41 eV.", "Measured: band gap 2.31 eV (chalcopyrite).", "Measured: band gap 2.41 eV (chalcopyrite, single crystal, 298 K)."], "ground_state": {"method": "r²SCAN+rVV10", "program": "dft", "energy_above_hull_meV_per_atom": 0, "band_gap_eV": 2.02, "band_gap_with_spin_orbit_eV": 1.8, "magnetic_order": "none"}, "run_times": {"this_property": ["HSE06 single point with band energies, 2 runs (8 atoms): 9 s (16 k-points, bands at 1 k-point) and 23 s (75 k-points, bands at 4 k-points) on 16 vCPUs (AMD EPYC).", "HSE06+SOC single point with band energies (8 atoms, 16 k-points, bands at 1 k-point): 44 s on 16 vCPUs (AMD EPYC).", "Together these used 20 vCPU-minutes."]}}